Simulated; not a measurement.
{"formula": "Zr6CoBi2", "space_group": "P-62m", "property": "orbital make-up of the electronic states", "method": {"name": "r²SCAN, with Löwdin's projections of the states", "program": "our DFT code", "known_error": "In our tests on 61 crystals, our DFT code and VASP agreed within 0.05 eV on a centre and 1 point on a share nine times in ten, but another choice of orbitals often changes a share by 10 to 60% of itself, and typically moves a centre by 0.1 eV, or by 0.3 for an early metal's d and 0.7 for a metal's p."}, "notes": ["Our DFT code projects the states on free atoms' orbitals, made orthogonal by Löwdin's method, and our own script averages over energy, so counts and shares are approximate.", "A shell's centre is the mean energy of the middle 80% of its filled states, over all its element's atoms, and its marks are the means around their 10% and 90% points. Its count includes its share of the bonds, so a formally empty shell has one too.", "Energies are from the Fermi level, and states are counted down to −12 eV, or −17 for Zr 4d, Bi 6s and Bi 6p. A shell may have gaps between its marks, so its centre is a mean and needn't be a level. Weight in a distant band can pull a mark far out, and the centre too.", "Densities of states are of both spins, and are converged to about 5%, except beside narrow peaks and in dips. Those at the Fermi level are averaged over about 0.1 eV, so beside a steep edge they take in its tail.", "The rest of the states lies in shells that aren't named, such as most elements' outer s, or in no orbital, as between the atoms. Most metals' empty p shells aren't projected on, so their neighbours' counts and shares take in part of that weight.", "These states are calculated without spin–orbit coupling, which would split Bi 6p."], "structure": {"cell": {"a": 7.912, "c": 3.661}, "sites": [["Zr", "3f", 0.3941, 0, 0], ["Zr", "3g", 0.7654, 0, 0.5], ["Co", "1a", 0, 0, 0], ["Bi", "2d", "1/3", "2/3", 0.5]], "relaxed_in": "r²SCAN", "starting_structure": "a calculated one from the Materials Project"}, "values": {"filled_shells": {"Zr 4d": {"electrons_per_atom": 3.1, "centre_eV": -1.61, "lower_mark_eV": -3.9, "upper_mark_eV": -0.3}, "Co 3d": {"electrons_per_atom": 7.8, "centre_eV": -1.89, "lower_mark_eV": -2.5, "upper_mark_eV": -0.6}, "Bi 6s": {"electrons_per_atom": 1.6, "centre_eV": -11.75, "lower_mark_eV": -12.3, "upper_mark_eV": -9.7}, "Bi 6p": {"electrons_per_atom": 3.6, "centre_eV": -3.51, "lower_mark_eV": -5.0, "upper_mark_eV": -1.4}}, "states_at_the_fermi_level_per_eV_per_atom": 0.66, "mean_states_per_eV_per_atom_in_ranges_from_the_fermi_level": {"−1.5 to 0 eV": 1.05, "−0.3 to 0 eV": 0.84, "0 to 0.3 eV": 0.66, "0 to 1.5 eV": 0.77}, "shares_at_the_fermi_level_percent": {"Zr 4d": 76, "Co 3d": 13, "Bi 6p": 2, "the rest": 9}, "states_at_the_fermi_level_per_eV_per_atom_of_its_element": {"Zr 4d": 0.75, "Co 3d": 0.75, "Bi 6s": 0.004, "Bi 6p": 0.051}}, "ground_state": {"method": "r²SCAN", "program": "our DFT code", "energy_above_hull_meV_per_atom": 0, "magnetic_order": "none"}, "notes_on_the_results": {"notes": ["Within 1.5 eV of the Fermi level the density of states, per eV and atom and averaged over about 0.1 eV, is highest (1.49) at −0.40 eV. It stays above half of that from −1.63 to −0.12 eV, which reaches beyond those 1.5 eV. Within 1.5 eV of the Fermi level it is lowest (0.61) at +0.75 eV."]}, "run_times": {"this_property": ["Our DFT code, r²SCAN single point with density of states (9 atoms, 250 k-points, 1,800-point k-mesh for the density of states): 32 s on 16 vCPUs (AMD EPYC)."]}}